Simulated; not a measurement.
{"formula": "Tl5SeBr2F", "space_group": "Cmc2_1", "property": "electric field gradients and quadrupole couplings", "method": {"name": "r²SCAN+rVV10", "program": "dft", "known_error": "In our tests on 74 crystals, 83 quadrupole couplings of various elements lay typically 10% from the measured ones, and within 25% four times in five, though small ones can be far off."}, "notes": ["The gradients are for atoms at rest. Vzz is the tensor's principal value of largest size. A coupling is the size of eQVzz/h, for the isotope's tabulated quadrupole moment Q (Stone, IAEA, INDC(NDS)-0833, 2021). A site's number counts its element's sites in the structure's order.", "Spin–orbit coupling is left out, which can move the gradients at and beside Tl. In our tests it moved some heavy elements' by next to nothing, and Bi's in Bi₂Se₃ by over half.", "The remaining notes are on the crystal's structure and ground state.", "Without spin–orbit coupling, the gap in r²SCAN+rVV10 of a halide of Tl or Pb is typically about 10% too narrow.", "With spin–orbit coupling a gap in r²SCAN+rVV10 is usually too narrow, so it needn't be nearer the real one than the gap without."], "caution": "Some of these results are doubtful; see the notes after them.", "structure": {"cell": {"a": 4.652, "b": 18.287, "c": 12.559}, "sites": [["Tl", "4a", 0, 0.0082, 0], ["Tl", "4a", 0, 0.122, 0.2838], ["Tl", "4a", 0, 0.2025, 0.6255], ["Tl", "4a", 0, 0.2113, 0.9504], ["Tl", "4a", 0, 0.4511, 0.2638], ["Se", "4a", 0, 0.2834, 0.2897], ["Br", "4a", 0, 0.3892, 0.9754], ["Br", "4a", 0, 0.3937, 0.605], ["F", "4a", 0, 0.0581, 0.669]], "relaxed_in": "r²SCAN+rVV10", "starting_structure": "a calculated one from the Alexandria database"}, "values": {"sites": {"Tl1": {"Vzz_1e21_V_per_m2": -7.54, "asymmetry": 0.31}, "Tl2": {"Vzz_1e21_V_per_m2": -24.4, "asymmetry": 0.01}, "Tl3": {"Vzz_1e21_V_per_m2": 13.6, "asymmetry": 0.16}, "Tl4": {"Vzz_1e21_V_per_m2": 20.2, "asymmetry": 0.16}, "Tl5": {"Vzz_1e21_V_per_m2": -15.6, "asymmetry": 0.77}, "Se": {"Vzz_1e21_V_per_m2": -5.87, "asymmetry": 0.08}, "Br1": {"Vzz_1e21_V_per_m2": -4.2, "asymmetry": 0.48, "Vzz_axis": "at 82° to its shortest bond (to Tl)", "isotope": "79Br", "quadrupole_coupling_size_MHz": 31.3, "highest_NQR_line_MHz": 16.3}, "Br2": {"Vzz_1e21_V_per_m2": -4.46, "asymmetry": 0.41, "Vzz_axis": "towards a neighbouring Tl", "isotope": "79Br", "quadrupole_coupling_size_MHz": 33.3, "highest_NQR_line_MHz": 17.1}, "F": {"Vzz_1e21_V_per_m2": -2.3, "asymmetry": 0.91}}}, "ground_state": {"method": "r²SCAN+rVV10", "program": "dft", "energy_above_hull_meV_per_atom": 33, "magnetic_order": "none"}, "notes_on_the_results": {"notes": ["By Löwdin's projections, Br1's p orbital along the axis of Vzz holds 1.80 electrons, and the two across it 1.75 each on average; Br2's p orbital along the axis of Vzz holds 1.80 electrons, and the two across it 1.76 each on average. These counts move charge from anions to cations, so they compare only between sites with like neighbours, and to about 0.03 electron. In our tests an imbalance of under 0.2 electron followed the gradient poorly.", "We haven't compared a gradient at Tl1, Tl2, Tl3, Tl4 and Tl5 with measurement, so the known error doesn't cover it.", "Where the asymmetry is near 1, Vzz's sign and axis say little.", "The remaining notes are on the crystal's structure and ground state.", "The crystal's relaxation moved far from the starting structure."]}, "run_times": {"this_property": ["r²SCAN+rVV10 single point with electric field gradients (18 atoms, 80 k-points): 28 s on 16 vCPUs (Intel Xeon).", "r²SCAN+rVV10 single point (18 atoms, 80 k-points): 43 s on 16 vCPUs (Intel Xeon).", "Together these used 19 vCPU-minutes."]}}